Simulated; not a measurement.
{"formula": "KAu2SbS4", "space_group": "I222", "property": "orbital make-up of the electronic states", "method": {"name": "r²SCAN+rVV10, with Löwdin's projections of the states", "program": "our DFT code", "known_error": "In our tests on 61 crystals, our DFT code and VASP agreed within 0.05 eV on a centre and 1 point on a share nine times in ten, but another choice of orbitals often changes a share by 10 to 60% of itself, and typically moves a centre by 0.1 eV, or by 0.3 for an early metal's d and 0.7 for a metal's p."}, "notes": ["Our DFT code projects the states on free atoms' orbitals, made orthogonal by Löwdin's method, and our own script averages over energy, so counts and shares are approximate.", "A shell's centre is the mean energy of the middle 80% of its filled states, over all its element's atoms, and its marks are the means around their 10% and 90% points. Its count includes its share of the bonds, so a formally empty shell has one too.", "Energies are from the valence-band top, and states are counted down to −12 eV, or −17 for K 3p, Sb 5s, Sb 5p and S 3p. A shell may have gaps between its marks, so its centre is a mean and needn't be a level. Weight in a distant band can pull a mark far out, and the centre too.", "The shares of the highest filled and the lowest empty state are means over any states that are degenerate with them. Those within 0.3 eV can differ, since a flatter band nearby can outweigh that state.", "The rest of the states lies in shells that aren't named, such as most elements' outer s, or in no orbital, as between the atoms. Most metals' empty p shells aren't projected on, so their neighbours' counts and shares take in part of that weight.", "These states are calculated without spin–orbit coupling, which would split Au 5d and Sb 5p.", "The remaining notes are on the crystal's structure and ground state.", "Without spin–orbit coupling, a narrow gap in r²SCAN+rVV10 of a compound of Sb, Te, Hg or Tl can be too wide as well as too narrow."], "values": {"filled_shells": {"K 3p": {"electrons_per_atom": 6.0, "centre_eV": -13.55, "lower_mark_eV": -13.8, "upper_mark_eV": -13.3}, "Au 5d": {"electrons_per_atom": 9.6, "centre_eV": -3.25, "lower_mark_eV": -5.1, "upper_mark_eV": -1.5}, "Sb 5s": {"electrons_per_atom": 1.4, "centre_eV": -11.21, "lower_mark_eV": -15.0, "upper_mark_eV": -7.0}, "Sb 5p": {"electrons_per_atom": 2.5, "centre_eV": null, "lower_mark_eV": null, "upper_mark_eV": -2.7}, "S 3p": {"electrons_per_atom": 4.7, "centre_eV": -3.21, "lower_mark_eV": -6.1, "upper_mark_eV": -1.2}}, "shares_within_0.3_eV_of_the_valence_band_top_percent": {"S 3p": 37, "Au 5d": 32, "Sb 5p": 1, "the rest": 30}, "shares_within_0.3_eV_of_the_conduction_band_bottom_percent": {"S 3p": 60, "Sb 5s": 24, "Au 5d": 4, "Sb 5p": 1, "the rest": 11}, "shares_of_the_highest_filled_state_percent": {"S 3p": 35, "Au 5d": 31, "Sb 5p": 1, "the rest": 33}, "shares_of_the_lowest_empty_state_percent": {"S 3p": 42, "Sb 5s": 15, "Au 5d": 10, "the rest": 33}}, "structure": {"cell": {"a": 6.398, "b": 8.044, "c": 8.287}, "sites": [["K", "2a", 0, 0, 0], ["Au", "4j", 0, 0.5, 0.1799], ["Sb", "2c", 0, 0, 0.5], ["S", "8k", 0.2091, 0.1712, 0.3297]], "relaxed_in": "r²SCAN+rVV10", "starting_structure": "a calculated one from the Alexandria database"}, "ground_state": {"method": "r²SCAN+rVV10", "program": "our DFT code", "energy_above_hull_meV_per_atom": 68, "magnetic_order": "none"}, "notes_on_the_results": {"notes": ["Part of Sb 5p lies far down, among the s bands, which pull its lower mark down to −13.5 eV, and can pull its centre too, which comes out at −6.65 eV, so neither is given as a value.", "The highest energy at which K 3p holds most of the states is −13.37 eV, with no empty range between that and the next filled states."]}, "run_times": {"this_property": ["Our DFT code, r²SCAN+rVV10 single point with density of states (8 atoms, 5×5×5 k-mesh, 11×11×11 k-mesh for the density of states): 35 s on 16 vCPUs (Intel Xeon)."]}}